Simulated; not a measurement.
{"material": "amorphous Al₅₀Si₂₅Y₂₅ oxide", "family": "silicate glasses and oxynitrides", "design": {"base": "Al", "second": "Si", "second_percent": 25, "third": "Y", "third_percent": 25, "fourth": null, "fourth_percent": 0, "nitrogen": 0}, "nominal_atomic_percent": {"Al": 19.05, "O": 61.9, "Si": 9.52, "Y": 9.52}, "method": "One cell of this glass, which learned potentials quenched from the melt and DFT then relaxed. One cell's values scatter about the glass's. Springs kept the hot anions from pairing. So fast a quench leaves more disorder than a real glass has, and the composition may really crystallise or unmix. VASP then calculated the cells in r²SCAN+rVV10 at one k-point, without spin. A cell counts as relaxed if no force is over 0.15 eV/Å. A learned potential proposes how the ions follow a strain or a field, and directions in which it slides are pinned. That can leave one cell's modulus a fifth too high. The moduli are Voigt's averages, an upper bound. Neighbours are counted within 1.32 times the cation's usual distance to its three nearest anions, and their means are over the cations. The mean bond length averages each kind of bond's median. The formation energy is from the elements' crystals and molecules, whose runs had their own cutoff and k-meshes, with no correction. The electrons' responses are plain r²SCAN's. The spectrum is of independent electrons on a finer mesh, with the empty bands raised by HSE06's shift. Tauc's line is fitted where α is 30,000 to 200,000 per cm, and no gap is given where it ends well below the cells' lowest transitions. The index is at 633 nm, from ε∞ in a finite field, with that spectrum's dispersion.", "check_against_measurements": {"summary": "Against measurements on dense films and bulk glasses of oxides and oxynitrides, this method's mean error, and its root-mean-square error in a change, were: density 1% low and 5% (45 cases); Young's modulus 18% low and 21% (29 cases); index 1% high and 3% (34 cases); dielectric constant κ 3% low and 37% (76 cases); Tauc gap 13% low and 23% (31 cases, and 1 with no value). Over amorphous materials of all sorts, they were 1% high and 2% for 50 bond lengths, and 1% high and 13% for 53 coordination numbers. No formation energy or thermal conductivity was compared.", "properties": {"density": {"bar": "met", "least_change_taken_as_resolved": "12%"}, "Young's modulus": {"bar": "missed, with an error in a change of 21% (23% among films), against a bar of 11% and 64% for predicting no change", "least_change_taken_as_resolved": "26%"}, "refractive index": {"bar": "missed, with an error in a change of 4.1% among films, against a bar of 3.5% and 19% for predicting no change", "least_change_taken_as_resolved": "7%"}, "dielectric constant κ": {"bar": "missed, with an error in a change of 37% (45% among films), against a bar of 15% and 90% for predicting no change", "least_change_taken_as_resolved": "45%"}, "Tauc gap": {"bar": "missed, with an error in a change of 23%, against a bar of 9% and 39% for predicting no change", "least_change_taken_as_resolved": "26%"}, "mean bond length": {"bar": "missed, with an error in a change of 2.7% among films, against a bar of 2% and 22% for predicting no change", "least_change_taken_as_resolved": "4%"}, "mean coordination number": {"bar": "missed, with an error in a change of 13% (15% among films), against a bar of 10% and 69% for predicting no change", "least_change_taken_as_resolved": "17%"}}}, "atoms_in_the_cell": {"Al": 20, "O": 63, "Si": 9, "Y": 10}, "density_g_per_cm3": 3.408, "youngs_modulus_gpa": 106.189, "mean_coordination": 4.821, "mean_bond_length_angstrom": 1.949, "formation_energy_ev_per_atom": -3.305, "static_dielectric_constant": 9.257, "refractive_index": 1.69, "tauc_gap_ev": 5.926, "bulk_modulus_gpa": 86.725, "shear_modulus_gpa": 40.97, "electronic_dielectric_constant": 2.808, "hse06_gap_between_levels_at_gamma_ev": 5.427, "failures": [], "structure_from_the_learned_potential": {"cubic_cell_side_angstrom": 10.983, "positions_angstrom": {"Al": [[6.841, 5.929, 4.673], [10.426, 2.212, 8.999], [9.334, 6.945, 10.81], [0.476, 5.518, 1.723], [8.174, 3.582, 3.905], [9.835, 6.3, 4.563], [2.973, 6.307, 0.187], [0.37, 0.553, 0.808], [8.159, 5.725, 1.903], [4.227, 7.014, 4.138], [7.445, 2.952, 8.47], [3.927, 8.466, 2.09], [0.487, 10.072, 7.602], [5.975, 8.269, 6.341], [3.565, 8.669, 8.638], [1.194, 7.859, 2.918], [7.445, 10.118, 4.139], [1.223, 2.503, 3.018], [6.543, 7.942, 2.162], [9.622, 1.056, 3.364]], "O": [[4.084, 6.801, 1.438], [6.387, 3.981, 9.538], [5.131, 1.531, 5.007], [5.183, 2.684, 2.604], [6.797, 0.522, 3.299], [1.563, 5.112, 0.12], [1.145, 10.459, 10.728], [2.969, 7.447, 9.795], [3.05, 0.679, 7.126], [7.798, 7.232, 0.941], [5.458, 6.817, 5.46], [5.486, 8.964, 0.975], [9.214, 10.558, 4.421], [9.864, 0.302, 1.718], [5.721, 6.683, 9.407], [8.667, 2.205, 9.488], [8.695, 2.404, 2.713], [7.207, 7.884, 7.532], [9.069, 2.982, 5.249], [9.787, 5.599, 0.942], [3.692, 0.966, 0.293], [10.231, 5.303, 6.075], [8.261, 4.105, 7.444], [4.372, 4.88, 8.105], [10.251, 8.054, 5.329], [10.673, 2.907, 7.265], [4.323, 4.916, 10.779], [4.434, 9.98, 9.591], [9.898, 8.572, 0.131], [8.918, 5.156, 3.436], [6.469, 0.224, 10.981], [0.419, 3.76, 2.102], [10.411, 8.858, 8.202], [0.14, 1.573, 4.047], [5.195, 8.297, 3.318], [6.151, 1.708, 8.218], [2.008, 9.461, 8.364], [4.586, 8.848, 7.23], [10.524, 3.954, 9.699], [2.452, 2.714, 4.197], [8.203, 6.724, 5.35], [6.521, 9.757, 5.572], [4.078, 5.327, 3.743], [1.372, 7.191, 1.246], [3.379, 2.676, 9.207], [10.961, 1.82, 10.707], [6.941, 9.004, 9.88], [10.868, 6.482, 9.555], [6.598, 4.19, 4.523], [2.814, 3.4, 6.672], [2.797, 7.884, 3.605], [7.377, 4.312, 1.219], [8.362, 6.749, 9.363], [4.158, 0.329, 2.876], [6.676, 6.302, 2.905], [0.432, 0.773, 8.235], [1.785, 4.816, 8.562], [1.7, 1.099, 1.919], [7.756, 9.066, 2.772], [0.207, 6.414, 3.338], [0.451, 10.37, 5.867], [0.333, 9.322, 3.331], [2.847, 9.671, 1.497]], "Si": [[5.376, 1.275, 3.401], [0.68, 5.059, 9.709], [10.58, 9.54, 4.738], [3.058, 3.889, 8.169], [9.566, 3.839, 6.507], [3.12, 0.266, 1.639], [5.247, 5.133, 9.451], [5.696, 9.84, 10.606], [7.019, 7.576, 9.1]], "Y": [[0.882, 8.447, 10.144], [5.33, 2.055, 10.316], [8.419, 9.883, 0.857], [4.234, 3.586, 4.987], [9.427, 7.143, 7.336], [5.274, 4.781, 1.949], [2.422, 0.6, 9.313], [5.091, 0.281, 6.81], [9.404, 3.217, 0.664], [1.344, 1.719, 6.02]]}}, "structure_relaxed_by_dft": {"cubic_cell_side_angstrom": 10.943, "positions_angstrom": {"Al": [[6.815, 5.891, 4.644], [10.379, 2.197, 8.961], [9.316, 6.941, 10.767], [0.478, 5.501, 1.73], [8.132, 3.56, 3.845], [9.794, 6.28, 4.555], [2.961, 6.288, 0.203], [0.367, 0.568, 0.798], [8.131, 5.724, 1.889], [4.207, 6.967, 4.144], [7.372, 2.912, 8.448], [3.908, 8.428, 2.113], [0.483, 10.04, 7.589], [5.964, 8.232, 6.308], [3.553, 8.617, 8.587], [1.192, 7.841, 2.915], [7.433, 10.066, 4.109], [1.251, 2.509, 3.025], [6.512, 7.916, 2.154], [9.601, 1.06, 3.352]], "O": [[4.081, 6.767, 1.459], [6.361, 3.956, 9.533], [5.188, 1.63, 4.848], [5.27, 2.519, 2.179], [6.792, 0.465, 3.193], [1.556, 5.084, 0.14], [1.181, 10.465, 10.68], [2.962, 7.408, 9.761], [3.088, 0.683, 7.045], [7.764, 7.217, 0.927], [5.437, 6.757, 5.456], [5.446, 8.946, 0.992], [9.184, 10.533, 4.415], [9.848, 0.281, 1.73], [5.695, 6.657, 9.383], [8.617, 2.185, 9.456], [8.673, 2.39, 2.668], [7.185, 7.867, 7.511], [8.977, 2.956, 5.217], [9.757, 5.599, 0.945], [3.669, 0.894, 0.294], [10.183, 5.265, 6.051], [8.184, 4.08, 7.417], [4.371, 4.846, 8.06], [10.21, 8.028, 5.313], [10.595, 2.87, 7.229], [4.298, 4.893, 10.752], [4.402, 9.91, 9.559], [9.869, 8.568, 0.143], [8.868, 5.147, 3.427], [6.433, 0.239, 0.011], [0.439, 3.76, 2.124], [10.353, 8.843, 8.19], [0.15, 1.591, 4.045], [5.179, 8.267, 3.338], [6.082, 1.703, 8.169], [2.003, 9.417, 8.315], [4.572, 8.8, 7.185], [10.484, 3.953, 9.635], [2.509, 2.698, 4.183], [8.16, 6.694, 5.341], [6.515, 9.722, 5.542], [4.052, 5.272, 3.755], [1.386, 7.161, 1.254], [3.344, 2.696, 9.246], [10.882, 1.827, 10.674], [6.917, 8.979, 9.86], [10.827, 6.487, 9.554], [6.528, 4.155, 4.401], [2.738, 3.38, 6.696], [2.781, 7.831, 3.625], [7.348, 4.31, 1.21], [8.333, 6.714, 9.337], [4.118, 0.313, 2.88], [6.644, 6.287, 2.892], [0.467, 0.784, 8.21], [1.793, 4.868, 8.544], [1.686, 1.105, 1.919], [7.763, 8.988, 2.778], [0.19, 6.408, 3.328], [0.444, 10.343, 5.857], [0.348, 9.309, 3.324], [2.781, 9.592, 1.535]], "Si": [[5.389, 1.271, 3.25], [0.675, 5.062, 9.686], [10.54, 9.515, 4.726], [3.03, 3.883, 8.183], [9.492, 3.81, 6.479], [3.073, 0.229, 1.647], [5.229, 5.104, 9.424], [5.66, 9.812, 10.571], [6.993, 7.551, 9.076]], "Y": [[0.899, 8.449, 10.135], [5.308, 2.108, 10.538], [8.383, 9.862, 0.868], [4.207, 3.605, 5.094], [9.396, 7.12, 7.32], [5.255, 4.752, 1.965], [2.49, 0.596, 9.245], [5.127, 0.324, 6.713], [9.34, 3.226, 0.624], [1.34, 1.692, 6.006]]}}, "run_times": ["melt and quench on the learned potential PET-MAD-S 1.6 (with VASP's single points, to correct its pressure), 6 runs (97 to 102 atoms): 3,814 to 6,937 s each on 4 vCPUs (AMD EPYC, Intel Xeon).", "r²SCAN+rVV10 relaxation in VASP, 6 runs (97 to 102 atoms): 255 to 1,195 s each on 16 vCPUs (AMD EPYC, Intel Xeon).", "r²SCAN response to a field in VASP, 4 runs (97 to 102 atoms): 696 to 1,795 s each on 16 vCPUs (AMD EPYC, Intel Xeon).", "r²SCAN+rVV10 force constants in VASP, 4 runs (97 to 102 atoms): 397 to 767 s each on 16 vCPUs (AMD EPYC, Intel Xeon).", "r²SCAN+rVV10 elastic constants in VASP, 6 runs (97 to 102 atoms): 747 to 1,154 s each on 16 vCPUs (AMD EPYC, Intel Xeon).", "HSE06 levels in VASP, 4 runs (97 to 102 atoms): 125 to 187 s each on 16 vCPUs (AMD EPYC, Intel Xeon).", "r²SCAN optical spectrum in VASP, 4 runs (97 to 102 atoms): 417 to 775 s each on 16 vCPUs (AMD EPYC, Intel Xeon)."]}